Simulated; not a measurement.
{"title": "Ligand's substitution by a radical, on α-cristobalite SiO₂(101) with 4.9 single silanols per nm²: first SiH₃(NiPr₂) binds at O–H and loses NiPr₂ as HNiPr₂; and in this step the radical OH replaces the grafted group's H, which leaves as a radical", "sort": "ligand's substitution by a radical", "process": "Steps of this sort occur in a plasma's half-cycle of atomic layer deposition. These molecules and this surface are one of many combinations that were calculated for comparison, and need not be a working process.", "equation": "O–SiH₃* + OH → O–SiH₂(OH)* + H", "notation": "A star marks what is bound to the surface. The atoms before a grafted atom count the surface's hydrogens that its ligands have taken, and it may be bonded to more. NiPr₂ is diisopropylamido.", "surface": "α-cristobalite SiO₂(101) with 4.9 single silanols per nm², carrying the product of O–H* + SiH₃(NiPr₂) → O–SiH₃* + HNiPr₂. Its Si atom is bonded to one O of the face's own", "molecules": ["SiH₃(NiPr₂), (diisopropylamino)silane (DIPAS)", "OH, hydroxyl radical"], "series": [{"series": "on α-cristobalite SiO₂(101) with 4.9 single silanols per nm²: first SiH₃(NiPr₂) binds at O–H and loses NiPr₂ as HNiPr₂; and in this step the radical R replaces the grafted group's H, which leaves as a radical", "what_changes": "the radical R", "here": "OH"}], "method": {"slab": "The slab was cut from the bulk crystal, with two sheets of tetrahedra. Its lowest layers are held at the bulk's places, and their cut bonds are capped with H. Its top was annealed with the learned potential PET-MAD-S 1.6, and r²SCAN+rVV10 then chose among several forms. The cell has r²SCAN+rVV10's own lattice constants. For this record DFT relaxed all but the 40 held atoms of the slab's 115 (Si₃₃H₁₈O₆₄), in a periodic cell of 12.86 by 12.86 Å at 99° (1.63 nm²) that is 27.5 Å high. Any DFT that went into making the slab beforehand, as for its lattice constants, was done in our DFT code, another plane-wave PAW code.", "dft": "Plane-wave PAW DFT in VASP 6.6.1, with a cutoff of 500 eV, the Γ point alone, Gaussian smearing of 0.01 eV and a dipole correction. Each gas is one molecule in a box, at the same cutoff. The PAW datasets are VASP's H_GW, O_GW_new and Si, whose projectors are applied in real space on slabs. Structures were converged on r²SCAN+rVV10's own forces, to 0.03 eV/Å unless a doubt says otherwise, by our optimiser, in which a learned potential only chooses the next point. Each energy is then a single point from a fresh start, with its total moment held at a whole number. Where a closed shell on a slab had orbitals that polarise easily, or a narrow gap, a start with opposed moments was tried too, and a triplet if that won, if the gap was narrow or, in r²SCAN+rVV10, if one atom had filled and empty levels close together. A molecule with a small gap was tried at other total moments. Other methods began from r²SCAN+rVV10's moments, and on a slab kept an open shell's total. The lowest state is given, and that search can miss a lower one. The values in HSE06-D3(BJ), rev-vdW-DF2 and RPBE are such single points on r²SCAN+rVV10's structures, and not those methods' own minima or saddles. RPBE has no dispersion term, so can put a state that dispersion binds, as it does a large adsorbed molecule, far too high. Short launches in RPBE start each run, seed its spins, and print the charges of r²SCAN+rVV10's orbitals, which they then hold still. Their energies and forces, of which VASP can warn, aren't used.", "search": "The radical was set down by rule at the 2 most open sites, and the path was sought in DFT from there. A wider search, with a learned potential, gave no path that DFT followed without other bonds changing. Another path, or another reaction altogether, may exist.", "clusters": "A value “on a cluster” is the slab's in HSE06-D3(BJ), plus the named method's less HSE06-D3(BJ)'s on H5O2Si, which is cut from each structure around the reacting atoms, with H on its 1 cut bonds. A gas is its own cluster. Those runs are PySCF's, all-electron and scalar-relativistic (X2C), with density fitting and no counterpoise correction. The functionals are in x2c-TZVPPall with added diffuse functions, and the VV10 and rVV10 terms are evaluated on densities that were converged without them. CCSD(T) is on restricted Hartree–Fock orbitals in x2c-TZVPPall, with a frozen core, and without the empty natural orbitals that MP2 and HSE06 hardly fill. MP2 adds those orbitals and the step to x2c-QZVPPall with diffuse functions, without extrapolating. Whatever the cluster leaves out, such as most of a molecule's binding by dispersion, stays the hybrid's. As a test of the cut, the change from r²SCAN+rVV10 to HSE06-D3(BJ) in the reaction energy differs by 0.01 eV between cluster and slab, or 0% of that value. In six other cases, ωB97M-V's values on a cluster lay a mean 0.07 eV (6%) from its values on the whole slab in our DFT code, mostly binding more, and 0.19 eV (25%) for one adsorption.", "zero_point_terms": "They are harmonic, from the vibrations of 7 atoms at and around the reacting bonds, with all the others held. Each is for r²SCAN+rVV10's own states, and needn't suit a method whose value is between others. DFT's are from central differences of 0.03 Å, which soften the turning of an X–H, so that a free H₂'s or HF's reads up to about 200i cm⁻¹. "}, "known_errors": ["This sort of step hasn't been checked against measurements. Where 17 of our saddles' energies from the gas were set against experiments, mostly for small molecules on silicon and metals, r²SCAN+rVV10 was off by 0.38 eV on average (70% of their mean size), and too low in 16. On the same structures the error was 0.30 eV (55%) in rev-vdW-DF2, 0.28 eV (51%) in RPBE. These checks, and any counts of repeated searches, are from calculations in our DFT code, another code. On our DFT code's structures for 81 cases, VASP's barriers and energies differed from that code's by a mean 0.016 eV in r²SCAN+rVV10 (1.4% of their mean size), by 0.009 eV or less in HSE06-D3(BJ) and RPBE (under 1%), and by 0.031 eV in rev-vdW-DF2 (3%). In the 38 quickest of 64 cases that were repeated whole, r²SCAN+rVV10's values differed by a median 0.013 eV (1%). But three of those searches ended with another path or site, and had values up to fourfold, or 1.5 eV, apart.", "In our DFT code, a finer k-mesh moved barriers and reaction energies by under 0.01 eV on average (under 1%), and by 0.17 eV at most.", "Energies are electronic ones, extrapolated to no smearing, with no zero-point, thermal or entropy terms and no spin–orbit coupling. They hold for this slab and coverage, and the slab's size wasn't varied for this case."], "reacting_bonds": {"site_and_mechanism": "at the grafted Si", "bonds_to_form": ["Si112–O116"], "bonds_to_break": ["Si112–H113"]}, "outcome": "No barrier was found along this path. DFT followed it downhill to the reacted state. It starts 0.12 eV below the reactants apart, with the gas's nearest atom 2.9 Å from one of the surface's. The path's largest rise is from the path's end to the products apart.", "values": [{"quantity": "barrier from the path's start to its end", "definition": "No saddle was found, in r²SCAN+rVV10. The other methods didn't test that.", "eV": {"r²SCAN+rVV10": 0.0}}, {"quantity": "largest rise", "definition": "Each method's own largest rise from one state to a later one, between the reactants and the products, among the states that it calculated. In r²SCAN+rVV10 it's from the path's end to the products apart.", "eV": {"r²SCAN+rVV10": 0.1, "CCSD(T) on a cluster": 0.04, "HSE06-D3(BJ)": 0.05, "rev-vdW-DF2": 0.09, "RPBE": 0.0, "ωB97M-V on a cluster": 0.03}, "agreement": "The slab's 3 methods with dispersion span 0.05 eV.", "zero_point_term_to_add_eV": {"r²SCAN+rVV10": -0.03}}, {"quantity": "reaction energy", "definition": "The energy of the products apart less that of the reactants apart. It's negative where the step releases energy. The surface after was relaxed from this path's end, and may not be in its lowest form.", "eV": {"r²SCAN+rVV10": -2.02, "CCSD(T) on a cluster": -2.01, "HSE06-D3(BJ)": -2.01, "rev-vdW-DF2": -2.0, "RPBE": -1.7, "ωB97M-V on a cluster": -2.04}, "agreement": "The slab's 3 methods with dispersion agree on the sign, and span 0.02 eV, or 1% of r²SCAN+rVV10's value. RPBE, without dispersion, has the same sign as r²SCAN+rVV10.", "zero_point_term_to_add_eV": {"r²SCAN+rVV10": -0.03}}, {"quantity": "reaction energy before anything leaves", "definition": "The energy of the path's end less that of the reactants apart.", "eV": {"r²SCAN+rVV10": -2.12, "CCSD(T) on a cluster": -2.05, "HSE06-D3(BJ)": -2.06, "rev-vdW-DF2": -2.08, "RPBE": -1.61, "ωB97M-V on a cluster": -2.07}, "agreement": "The slab's 3 methods with dispersion agree on the sign, and span 0.06 eV, or 3% of r²SCAN+rVV10's value. RPBE, without dispersion, has the same sign as r²SCAN+rVV10.", "zero_point_term_to_add_eV": {"r²SCAN+rVV10": 0.0}}, {"quantity": "desorption energy of what leaves", "definition": "The energy of the products apart less that of the path's end. It includes the surface's relaxation afterwards, and no barrier to it was searched for.", "eV": {"r²SCAN+rVV10": 0.1, "CCSD(T) on a cluster": 0.04, "HSE06-D3(BJ)": 0.05, "rev-vdW-DF2": 0.09, "RPBE": -0.09, "ωB97M-V on a cluster": 0.03}, "agreement": "The slab's 3 methods with dispersion agree on the sign, and span 0.05 eV. RPBE, without dispersion, has the opposite sign to r²SCAN+rVV10.", "zero_point_term_to_add_eV": {"r²SCAN+rVV10": -0.03}}], "notes": ["A separate search over sites and conformers found no product of this equation alone that lies more than 0.05 eV below this path's.", "HSE06-D3(BJ)'s exact exchange is on VASP's coarser grid (PRECFOCK = Fast). "], "states": {"about": "All of these are r²SCAN+rVV10's, unless a key names another method. An atom's number is its place in the cell, and a bonded neighbour is any atom within about 1.3 times the sum of the covalent radii, which at a saddle can be a mere contact. Energies count from the surface before the step, with any arriving gas far away. Stiff vibrations are the harmonic ones above 1300 cm⁻¹, of the atoms around the reacting bonds alone. An atom's moment is that within its Voronoi cell. A slab's gap and edges are those of the whole thin slab at its k-points, surface states and underside included, so they aren't the material's own. Where a molecule has no bound empty level, its LUMO is a state of its box. The dipole is the whole cell's, and is positive where its positive end is on top. Bader's charges are from VASP's smooth valence density, in basins that critic2 found, and in tests lay up to 0.23 e from those of our DFT code (about 6% of Si's, and 10% of H's). ", "in_order": [{"state": "the surface before the step", "is": "a minimum", "lengths_Å": {"Si112–H113": 1.49}, "stiff_vibrations_per_cm": [2196, 2234, 2247], "bonded_neighbours_Å": {"Si112": "H114 1.48, H115 1.48, H113 1.49, O98 1.63", "H113": "Si112 1.49"}, "bader_charges_e": {"Si112": 2.78, "H113": -0.65}, "gap_eV": {"r²SCAN+rVV10": 6.6, "HSE06-D3(BJ)": 7.51}, "band_edges_from_the_vacuum_eV": {"r²SCAN+rVV10": {"highest_filled": -8.12, "lowest_empty": -1.52}, "HSE06-D3(BJ)": {"highest_filled": -8.86, "lowest_empty": -1.35}}, "dipole_e_Å": 0.0}, {"state": "the arriving gas", "is": "a molecule of HO", "stiff_vibrations_per_cm": [3693], "bonded_neighbours_Å": {"O116": "H117 0.97"}, "bader_charges_e": {"O116": -0.61}, "moments_muB": {"molecule": 1.0, "O116": 0.95}, "homo_lumo_gap_eV": {"r²SCAN+rVV10": 2.33, "HSE06-D3(BJ)": 4.09}}, {"state": "the path's start", "is": "no minimum, but the point from which DFT's free relaxation began, as a rule placed it", "energy_eV": -0.12, "lengths_Å": {"Si112–O116": 3.05, "Si112–H113": 1.49}}, {"state": "the path's end", "is": "a minimum", "energy_eV": -2.12, "lengths_Å": {"Si112–O116": 1.65, "Si112–H113": 4.88}, "stiff_vibrations_per_cm": [2238, 2275, 3629], "bonded_neighbours_Å": {"Si112": "H115 1.47, H114 1.48, O98 1.62, O116 1.65", "H113": "none", "O116": "H117 0.97, Si112 1.65"}, "bader_charges_e": {"Si112": 2.93, "H113": 0.01, "O116": -1.49}, "moments_muB": {"cell": 1.0, "H113": 0.95}, "gap_eV": {"r²SCAN+rVV10": 4.97, "HSE06-D3(BJ)": 6.82}, "dipole_e_Å": -0.06}, {"state": "the surface after the step", "is": "a minimum", "lengths_Å": {"Si112–O116": 1.65}, "stiff_vibrations_per_cm": [2239, 2277, 3626], "bonded_neighbours_Å": {"Si112": "H115 1.47, H114 1.48, O98 1.62, O116 1.65", "O116": "H117 0.97, Si112 1.65"}, "bader_charges_e": {"Si112": 2.93, "O116": -1.49}, "gap_eV": {"r²SCAN+rVV10": 6.62, "HSE06-D3(BJ)": 7.55}, "band_edges_from_the_vacuum_eV": {"r²SCAN+rVV10": {"highest_filled": -8.13, "lowest_empty": -1.51}, "HSE06-D3(BJ)": {"highest_filled": -8.89, "lowest_empty": -1.34}}, "dipole_e_Å": -0.05}, {"state": "the leaving gas", "is": "an atom of H", "bonded_neighbours_Å": {"H113": "none"}, "bader_charges_e": {"H113": 0.0}, "moments_muB": {"molecule": 1.0, "H113": 1.0}}]}, "structures": {"about": "Positions in Å of the reacting groups and the atoms that hold them, with the vacuum along +z. The slab is periodic in its plane, so two bonded atoms may be printed a cell apart. The minima and saddles are r²SCAN+rVV10's.", "the path's start": "O98 1.26 11.27 13.85; Si112 1.64 11.34 15.45; H113 2.25 12.67 15.69; H114 2.58 10.26 15.79; H115 0.38 11.23 16.21; O116 2.39 11.61 18.39; H117 1.87 12.21 18.96", "the path's end": "O98 1.13 11.16 13.86; Si112 1.56 11.50 15.39; H113 4.78 15.06 14.50; H114 2.31 10.35 15.95; H115 0.34 11.82 16.15; O116 2.50 12.85 15.43; H117 3.41 12.68 15.15"}, "run_times": ["search for the lowest product with the learned potential PET-MAD and D3(BJ), 2 runs (117 to 137 atoms): 573 to 790 s each on 16 vCPUs (AMD EPYC).", "first guesses at the step's saddles with the learned potential PET-MAD and D3(BJ) (137 atoms): 559 s on 16 vCPUs (AMD EPYC).", "relaxations with a learned potential, and not DFT (115 atoms): 38 s on one shared H100.", "checks of the proposed structures with the learned potential PET-MAD and D3(BJ) (137 atoms): 105 s on 8 vCPUs (AMD EPYC).", "search for the step's paths with the learned potential PET-MAD and D3(BJ) (117 atoms): 4,490 s on 16 vCPUs (AMD EPYC).", "single points of a molecule or a capped cluster in HSE06-D3(BJ), ωB97M-V, r²SCAN+rVV10, in a triple-zeta basis, in PySCF, 5 runs (1 to 8 atoms): 4 to 60 s each on 8 vCPUs (AMD EPYC, Intel Xeon).", "CCSD(T) of a molecule or a capped cluster in a triple-zeta basis, with MP2 in a quadruple-zeta one, in PySCF, 5 runs (1 to 8 atoms): 3 to 49 s each on 8 vCPUs (AMD EPYC, Intel Xeon)."]}